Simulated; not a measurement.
{"formula": "MnFeCoSb", "space_group": "F-43m", "property": "magnetic ground state among collinear orders", "method": {"name": "r²SCAN", "program": "dft", "known_error": "On metals of V to Ni other than oxides and halides in our tests, it told rightly whether a magnet has a net moment or is an antiferromagnet in 82 of 96, made strong magnets' net moments 14% too large on average, and gave moments to 13 of 22 that have no magnetic order. Its competing phases and elements may have used any of our builds. Put on one zero, their energies agreed within 0.13 meV per atom in nine of ten, but about one magnetic run in fifty ended in another state."}, "notes": ["The moments are spins alone, and a site's is that within a sphere whose radius is about 0.4 of its atom's shortest bond.", "The values with spin–orbit coupling rest on a further run, with no atom moved and the spins started along c. All the others leave it out.", "The polarisation is averaged over about 0.1 eV.", "Moments that are too large can reverse the polarisation's sign, as they do in iron.", "r²SCAN puts the magnetic metals Cr, Fe and Co too low in energy beside many of their compounds, so one that has been made can seem unstable, most of all where that element is among its competing phases.", "In our tests r²SCAN made most magnetic metals' net moments too large, a few by over half. A weak moment can be several times too large, and even a large one may not be real."], "caution": "Some of these results are doubtful; see the notes after them.", "values": {"magnetic_order": "ferromagnetic", "kind_of_order_is_decided_in_this_method": true, "net_moment_μB_per_formula_unit": 5.04, "magnetisation_T": 1.12, "site_moments_μB": {"Mn": 3.3, "Fe": 0.9, "Co": 1.06}, "spin_polarisation_at_fermi_level_percent": 73, "with_spin_orbit": {"sizes_of_spin_moments_μB": {"Mn": 3.3, "Fe": 0.9, "Co": 1.06}, "net_spin_moment_μB_per_formula_unit": 5.04}, "without_it_on_the_same_k_points": {"sizes_of_spin_moments_μB": {"Mn": 3.3, "Fe": 0.9, "Co": 1.06}, "net_spin_moment_μB_per_formula_unit": 5.04}, "list_of_orders": [{"order": "parallel spins", "energy_meV_per_magnetic_atom": 0}, {"order": "spins opposed in 1/4 of the Fe–Mn pairs at 2.57 Å, 1/4 of the Co–Mn pairs at 2.57 Å and 1/3 of the Co–Fe pairs at 2.97 Å (1.9 μB on Fe)", "energy_meV_per_magnetic_atom": 60}, {"order": "spins opposed in 1/4 of the Fe–Mn pairs at 2.57 Å, 1/4 of the Co–Mn pairs at 2.57 Å and half of the Co–Fe pairs at 2.97 Å (1.9 μB on Fe)", "energy_meV_per_magnetic_atom": 79}, {"order": "Fe opposed to Mn and Co (spins opposed in all of the Fe–Mn pairs at 2.57 Å, none of the Co–Mn pairs at 2.57 Å and all of the Co–Fe pairs at 2.97 Å) (1.5 μB on Fe)", "energy_meV_per_magnetic_atom": 209}]}, "structure": {"cell": {"a": 5.935}, "sites": [["Mn", "4a", 0, 0, 0], ["Fe", "4c", 0.25, 0.25, 0.25], ["Co", "4d", 0.75, 0.75, 0.75], ["Sb", "4b", 0.5, 0.5, 0.5]], "relaxed_in": "r²SCAN", "starting_structure": "a calculated one from the Open Quantum Materials Database"}, "ground_state": {"method": "r²SCAN", "program": "dft", "energy_above_hull_meV_per_atom": 242}, "notes_on_the_results": {"notes": ["By their coarse meshes of k-points, the list's energies can be several meV off.", "This is the lowest state found from 16 collinear starts. The list's distances and energies, per Mn or Fe or Co atom, are from rougher runs with fewer k-points, on the structure relaxed from parallel spins. With the two compared states relaxed and with the full k-points, the best other state of short period (spins opposed in 1/4 of the Fe–Mn pairs at 2.57 Å, 1/4 of Co–Mn at 2.57 Å and half of Co–Fe at 2.97 Å) lies 62 meV per Mn or Fe or Co atom higher. An order that turns over less often, as with two layers up and two down, or unevenly, as with one spin in four, lies closer to parallel spins, at +41 meV per Mn or Fe or Co atom with the full k-points, but isn't counted as the best other state. The list leaves out further states, from +110 up.", "By our own fit to the orders' energies, the couplings compete. So a non-collinear order, which this search leaves out, is likely to be lower.", "It isn't a half-metal: the minority spin has a gap of 1.36 eV, but the Fermi level lies 0.13 eV below it."]}}